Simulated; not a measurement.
{"material": "amorphous SiO₂/largely crystalline HfO₂ with an oxide layer of 50% La and 50% Li", "family": "dipole layers between amorphous silica and largely crystalline hafnia", "design": {"dopant": "La", "codopant": "Li", "share": 50}, "added_cations_1e14_per_cm2": {"La": 3.63, "Li": 3.63}, "method": "Learned potentials made this structure. NEP89 quenched the two films, and PET-MAD relaxed them, and then, with every mass set to 25 u, melted the middle of the stack at 5000 K, held it at 3200 K for 4.5 ps, cooled it to 1400 K in 9 ps and then to 100 K, and relaxed it. r²SCAN at 500 eV (PAW, Γ point, dipole correction) then relaxed it for up to 12 steps, towards 0.12 eV/Å. Atoms tagged 0 stayed where the potentials put them, and those tagged 2 moved as one body. The undoped stacks' and crystalline oxides' values were calculated beforehand in the DFT code, with the same PAW files. A threshold shift is the vacuum step of a blank, which is the same stack with a layer of HfO₂, less this stack's.", "check_against_measurements": "This method missed its check: for six elements, differences between mean shifts were 0.32 V off, where 0.25 was allowed and predicting no change gives 0.44. That supports a large change's direction, and not its size. The other quantities are unchecked. No measured shift was compared for Li.", "limits": "There is no silicon channel, gate metal or fixed charge, and the layer was put at the interface by hand. The potentials have no explicit long-range electrostatics. PET-MAD's energies favour large dipoles more than r²SCAN's do, so it probably exaggerates differences between layers. The slab's free faces can set its gap. The melt's height is fixed by an assumed volume for each oxide, which the added thickness mostly repeats.", "note": "This is one small glass. Its step scatters from glass to glass by 0.6 to 1.2 V, depending on the layer, so only the mean of many is a prediction. A state's shares are as the DFT code divides it among the atoms, and another division would give other shares.", "zero_of_the_shifts": "The blank only adds HfO₂ to HfO₂, which should shift nothing, yet its vacuum step lies 0.26 ± 0.05 V from that of the stack with no layer, for an unknown cause. So the zero of these shifts is unsure by about that much, and those from the blank were mostly more negative than the measured ones.", "threshold_shift_of_all_cells_V": {"mean": -0.989, "standard_error": 0.079, "cells": 128, "mean_from_the_stack_with_no_layer": -0.724}, "r2SCAN": {"vacuum_step_hafnia_less_silica_eV": -1.175, "slab_gap_eV": 4.391, "highest_filled_state_shares": {"O": 0.93, "Si": 0.0, "Hf": 0.04, "Li": 0.01, "La": 0.02}, "lowest_empty_state_shares": {"O": 0.39, "Si": 0.0, "Hf": 0.61, "Li": 0.0, "La": 0.0}, "threshold_shift_V": -0.286, "largest_force_left_eV_per_angstrom": 0.322, "dopants": {"La": {"effective_coordination_number": 4.89, "oxygen_bond_angstrom": 2.401, "share_of_its_oxygens_on_Si": 0.48, "share_of_its_oxygens_on_Hf": 0.67}, "Li": {"effective_coordination_number": 3.5, "oxygen_bond_angstrom": 2.017, "share_of_its_oxygens_on_Si": 0.54, "share_of_its_oxygens_on_Hf": 0.54}}, "Si_O_Si_bridges": 42, "oxygens_on_one_Si": 12, "O_O_bonds": 0}, "structure_from_the_learned_potentials": {"cell_angstrom": [10.5, 10.5, 28.0], "elements": "O Si O O O O O O O O O O O Si Si Si O O Si Si O O O O Si Si O Si Si O Si O Si O O O O Si O Si Si O O O Si O O O O O Si O O O O O O O Si O Si O Si O O Si Si Si Si O O O Hf O O Hf Hf O O O O O O O O O O O O Hf O O O Hf O Hf O O O O O O Hf O Hf O O Hf Hf Hf O O Hf O O O Hf Hf O O O O Hf O Hf Hf O Hf O Hf O Hf O O Hf Hf O O O Hf O O O Hf Li O O O O O La O La Li La La Li O Li O", "tags": "0110011100010000110011011111000110010011100000101001011000011110001100111112112222211121222111121121222111221121222211221121212211222112221112121111111111111111", "positions_angstrom": [[9.02, 7.674, 5.901], [7.076, 7.983, 11.695], [3.122, 7.524, 10.538], [6.569, 7.898, 8.511], [5.704, 0.952, 7.553], [9.724, 10.178, 10.9], [5.593, 8.327, 11.108], [2.856, 1.743, 9.355], [7.184, 9.766, 5.963], [5.627, 4.313, 5.335], [6.888, 3.154, 7.22], [1.281, 2.983, 11.12], [9.786, 10.264, 5.861], [10.114, 6.482, 6.239], [3.222, 9.884, 6.181], [6.782, 3.162, 5.592], [7.293, 6.787, 12.706], [0.711, 8.621, 12.389], [4.653, 4.762, 6.601], [9.652, 3.538, 5.876], [5.592, 5.671, 10.073], [0.503, 7.895, 9.943], [3.261, 10.345, 7.733], [5.799, 2.843, 9.628], [5.278, 4.159, 10.648], [1.83, 6.968, 9.742], [1.722, 10.095, 10.127], [0.552, 9.218, 10.904], [9.175, 4.836, 8.498], [6.327, 1.685, 5.101], [5.993, 0.391, 6.029], [7.312, 10.255, 9.969], [3.474, 0.404, 13.007], [0.166, 2.249, 5.734], [3.303, 5.57, 6.176], [10.354, 4.798, 12.41], [5.41, 5.811, 7.567], [2.508, 6.942, 6.593], [4.767, 0.352, 13.976], [9.361, 10.413, 15.812], [7.737, 8.837, 9.188], [2.224, 7.022, 8.186], [3.272, 8.268, 6.101], [9.987, 6.098, 7.831], [8.67, 9.215, 6.392], [1.891, 0.118, 5.56], [8.142, 7.852, 10.435], [4.352, 3.371, 7.437], [6.208, 7.134, 15.157], [10.084, 5.055, 5.429], [0.534, 0.724, 6.263], [9.761, 4.293, 9.889], [1.067, 7.062, 5.882], [3.613, 1.574, 11.822], [5.823, 4.152, 12.157], [8.748, 9.251, 8.013], [8.274, 3.358, 5.02], [9.363, 3.619, 7.459], [5.638, 2.512, 8.026], [3.68, 3.907, 10.601], [8.231, 0.098, 11.41], [4.101, 5.385, 15.177], [0.464, 4.436, 10.97], [4.597, 10.316, 5.461], [0.81, 0.624, 7.893], [6.348, 6.304, 8.766], [2.834, 2.548, 10.784], [4.077, 8.036, 11.734], [2.168, 0.381, 8.783], [7.698, 5.417, 8.762], [8.072, 1.499, 12.086], [1.48, 5.51, 10.321], [0.104, 7.313, 17.017], [0.104, 0.929, 15.959], [7.45, 8.983, 19.3], [2.172, 0.7, 22.548], [2.041, 9.764, 18.674], [0.468, 3.402, 19.117], [3.92, 7.099, 22.979], [3.92, 9.906, 22.92], [7.419, 9.908, 22.928], [7.422, 1.849, 22.978], [3.921, 4.657, 22.925], [5.695, 3.519, 17.244], [7.423, 3.751, 19.306], [9.433, 9.26, 17.006], [9.161, 4.703, 20.972], [9.119, 6.91, 15.52], [9.17, 7.424, 21.164], [9.17, 0.702, 22.55], [5.669, 9.951, 20.966], [3.907, 8.968, 19.235], [0.745, 5.809, 18.216], [5.707, 9.806, 18.744], [0.342, 8.624, 19.314], [2.171, 5.951, 22.552], [5.525, 9.18, 16.859], [4.314, 7.007, 12.916], [9.16, 9.952, 20.966], [6.192, 6.214, 17.682], [7.419, 4.659, 22.933], [5.67, 4.703, 20.971], [5.672, 0.702, 22.552], [7.117, 4.662, 14.681], [5.532, 4.694, 18.797], [1.86, 8.454, 17.158], [3.921, 1.847, 22.978], [0.422, 3.288, 21.452], [1.063, 2.077, 17.397], [2.303, 4.714, 18.887], [2.168, 4.699, 20.97], [3.788, 5.956, 18.586], [3.923, 8.537, 21.449], [2.172, 2.172, 21.16], [5.671, 7.424, 21.166], [2.168, 9.948, 20.965], [5.612, 5.666, 13.812], [9.302, 4.694, 18.751], [0.419, 9.906, 22.918], [0.422, 7.099, 22.978], [0.562, 3.386, 15.785], [0.477, 0.63, 18.763], [0.422, 8.536, 21.448], [7.917, 0.77, 15.929], [7.421, 3.292, 21.455], [9.258, 10.014, 18.927], [7.422, 7.1, 22.98], [3.922, 3.288, 21.452], [8.53, 3.981, 17.034], [7.293, 2.277, 17.425], [0.423, 1.848, 22.977], [9.17, 5.953, 22.555], [5.673, 2.174, 21.166], [3.93, 3.456, 19.403], [7.586, 5.827, 16.26], [5.672, 5.952, 22.556], [9.171, 2.176, 21.164], [0.42, 4.657, 22.923], [2.554, 3.642, 17.2], [2.172, 4.655, 15.379], [5.768, 1.143, 18.195], [2.171, 7.422, 21.162], [2.674, 0.913, 17.639], [7.42, 8.541, 21.452], [4.17, 2.224, 17.793], [7.57, 9.406, 12.393], [2.004, 0.618, 13.631], [1.148, 6.412, 15.399], [8.461, 1.261, 18.598], [3.537, 9.485, 12.177], [4.195, 7.288, 16.713], [9.438, 9.625, 14.424], [0.432, 2.403, 13.744], [7.114, 2.948, 12.812], [6.487, 9.613, 14.798], [9.876, 6.9, 13.415], [0.83, 9.717, 13.884], [2.187, 3.71, 13.725], [5.482, 0.331, 9.985], [8.866, 6.444, 17.983]]}, "structure_after_r2SCAN": {"cell_angstrom": [10.5, 10.5, 28.0], "elements": "O Si O O O O O O O O O O O Si Si Si O O Si Si O O O O Si Si O Si Si O Si O Si O O O O Si O Si Si O O O Si O O O O O Si O O O O O O O Si O Si O Si O O Si Si Si Si O O O Hf O O Hf Hf O O O O O O O O O O O O Hf O O O Hf O Hf O O O O O O Hf O Hf O O Hf Hf Hf O O Hf O O O Hf Hf O O O O Hf O Hf Hf O Hf O Hf O Hf O O Hf Hf O O O Hf O O O Hf Li O O O O O La O La Li La La Li O Li O", "tags": "0110011100010000110011011111000110010011100000101001011000011110001100111112112222211121222111121121222111221121222211221121212211222112221112121111111111111111", "positions_angstrom": [[9.02, 7.674, 5.901], [7.183, 7.942, 11.66], [3.176, 7.534, 10.507], [6.569, 7.898, 8.511], [5.704, 0.952, 7.553], [9.82, 10.276, 11.044], [5.694, 8.245, 11.121], [2.806, 1.797, 9.286], [7.184, 9.766, 5.963], [5.627, 4.313, 5.335], [6.888, 3.154, 7.22], [1.33, 2.993, 11.098], [9.786, 10.264, 5.861], [10.114, 6.482, 6.239], [3.222, 9.884, 6.181], [6.782, 3.162, 5.592], [7.406, 6.735, 12.66], [0.861, 8.596, 12.352], [4.653, 4.762, 6.601], [9.652, 3.538, 5.876], [5.596, 5.72, 10.091], [0.542, 7.989, 9.897], [3.261, 10.345, 7.733], [5.823, 2.91, 9.631], [5.278, 4.209, 10.595], [1.847, 7.014, 9.749], [1.777, 10.161, 10.176], [0.615, 9.265, 10.918], [9.175, 4.836, 8.498], [6.327, 1.685, 5.101], [5.993, 0.391, 6.029], [7.404, 10.254, 9.965], [3.638, 0.407, 12.895], [0.166, 2.249, 5.734], [3.303, 5.57, 6.176], [10.307, 4.651, 12.429], [5.41, 5.811, 7.567], [2.508, 6.942, 6.593], [4.999, 0.448, 13.766], [9.575, 10.249, 15.69], [7.722, 8.854, 9.178], [2.224, 7.022, 8.186], [3.272, 8.268, 6.101], [9.987, 6.098, 7.831], [8.67, 9.215, 6.392], [1.891, 0.118, 5.56], [8.214, 7.843, 10.386], [4.352, 3.371, 7.437], [6.351, 7.017, 15.097], [10.084, 5.055, 5.429], [0.534, 0.724, 6.263], [9.782, 4.286, 9.881], [1.067, 7.062, 5.882], [3.739, 1.604, 11.719], [5.88, 4.028, 12.08], [8.748, 9.251, 8.013], [8.274, 3.358, 5.02], [9.363, 3.619, 7.459], [5.638, 2.512, 8.026], [3.681, 3.957, 10.555], [8.243, 0.09, 11.365], [4.252, 5.286, 15.146], [0.467, 4.422, 10.978], [4.597, 10.316, 5.461], [0.81, 0.624, 7.893], [6.348, 6.304, 8.766], [2.876, 2.565, 10.703], [4.172, 7.992, 11.694], [2.168, 0.381, 8.783], [7.698, 5.417, 8.762], [7.876, 1.506, 11.982], [1.432, 5.604, 10.438], [0.326, 7.168, 16.933], [0.343, 0.742, 15.821], [7.729, 8.875, 19.153], [2.445, 0.506, 22.409], [2.324, 9.585, 18.548], [0.74, 3.215, 18.996], [4.194, 6.905, 22.841], [4.194, 9.712, 22.782], [7.693, 9.714, 22.79], [7.696, 1.656, 22.84], [4.195, 4.463, 22.787], [5.952, 3.379, 17.085], [7.69, 3.541, 19.158], [9.67, 9.127, 16.903], [9.435, 4.509, 20.833], [9.278, 6.822, 15.468], [9.444, 7.231, 21.026], [9.444, 0.509, 22.412], [5.943, 9.757, 20.828], [4.185, 8.774, 19.095], [1.038, 5.59, 17.998], [5.98, 9.672, 18.636], [0.593, 8.444, 19.158], [2.445, 5.757, 22.414], [5.738, 9.085, 16.752], [4.38, 6.896, 12.844], [9.434, 9.758, 20.828], [6.454, 6.066, 17.626], [7.693, 4.465, 22.795], [5.944, 4.509, 20.833], [5.946, 0.508, 22.413], [7.293, 4.578, 14.517], [5.786, 4.508, 18.671], [2.113, 8.289, 17.032], [4.194, 1.653, 22.84], [0.696, 3.094, 21.314], [1.319, 1.865, 17.276], [2.564, 4.485, 18.753], [2.442, 4.505, 20.831], [4.039, 5.748, 18.501], [4.197, 8.343, 21.311], [2.446, 1.978, 21.022], [5.945, 7.23, 21.028], [2.442, 9.754, 20.826], [5.709, 5.619, 13.759], [9.566, 4.501, 18.6], [0.692, 9.713, 22.779], [0.696, 6.905, 22.84], [0.743, 3.252, 15.728], [0.8, 0.462, 18.698], [0.695, 8.342, 21.31], [8.143, 0.629, 15.775], [7.695, 3.099, 21.317], [9.546, 9.898, 18.805], [7.696, 6.907, 22.842], [4.196, 3.094, 21.313], [8.739, 3.872, 16.869], [7.561, 2.142, 17.28], [0.696, 1.654, 22.839], [9.443, 5.759, 22.417], [5.947, 1.981, 21.028], [4.197, 3.244, 19.263], [7.782, 5.695, 16.156], [5.946, 5.758, 22.418], [9.445, 1.982, 21.026], [0.694, 4.463, 22.785], [2.806, 3.414, 17.065], [2.315, 4.555, 15.32], [6.097, 1.012, 18.116], [2.445, 7.228, 21.024], [2.947, 0.704, 17.469], [7.694, 8.348, 21.314], [4.424, 2.077, 17.608], [7.672, 9.365, 12.375], [2.193, 0.613, 13.572], [1.285, 6.305, 15.269], [8.895, 1.178, 18.328], [3.654, 9.425, 12.216], [4.412, 7.163, 16.694], [9.638, 9.444, 14.317], [0.594, 2.332, 13.666], [7.473, 3.321, 12.923], [6.596, 9.574, 14.69], [10.036, 6.881, 13.368], [1.082, 9.65, 13.869], [2.329, 3.681, 13.644], [6.024, 1.866, 11.614], [9.134, 6.27, 17.923]]}, "run_times": ["melt and quench of 2 cells with the learned potential PET-MAD, 64 runs (160 atoms): 3,018 to 5,734 s each on 4 vCPUs (AMD EPYC, Intel Xeon).", "r²SCAN relaxation, 128 runs (160 atoms): 147 to 932 s each on 16 vCPUs (AMD EPYC, Intel Xeon).", "HSE06 single point, 4 runs (160 atoms): 391 to 880 s each on 16 vCPUs (AMD EPYC, Intel Xeon)."]}